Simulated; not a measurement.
{"formula": "Sr2Pd7ZnP3", "space_group": "I-4m2", "property": "plasma frequency and Fermi velocity", "method": {"name": "r²SCAN", "program": "The DFT code and BoltzTraP2 26.3.1", "known_error": "In our tests on 28 metals, its plasma frequencies missed the measured ones by 13% in the median and were mostly too high, most of all in the magnets Fe and FeSn, at 1.7 and 2.6 times the measured."}, "notes": ["BoltzTraP2 interpolated the bands from 641 irreducible k-points. The sums over the Fermi surface are at 300 K, without spin–orbit coupling. The plasma frequency is Drude's, unscreened. All electrons are taken to have one mean free path λ, which isn't calculated. Correlations that make electrons heavier are left out."], "values": {"plasma_frequency_eV": 3.2, "rms_fermi_velocity_1e5_m_per_s": 4.21, "resistivity_times_mean_free_path_1e-16_ohm_m2": 21.8, "lowest_plasma_frequency_eV": 1.01, "highest_plasma_frequency_eV": 3.86, "resistivity_times_mean_free_path_along_best_axis_1e-16_ohm_m2": 15.1, "resistivity_times_mean_free_path_along_worst_axis_1e-16_ohm_m2": 185}, "structure": {"cell": {"a": 4.177, "c": 26.049}, "sites": [["Sr", "4e", 0, 0, 0.3381], ["Pd", "2a", 0, 0, 0], ["Pd", "4e", 0, 0, 0.2081], ["Pd", "4f", 0, 0.5, 0.0671], ["Pd", "4f", 0, 0.5, 0.5679], ["Zn", "2b", 0, 0, 0.5], ["P", "2c", 0, 0.5, 0.25], ["P", "4e", 0, 0, 0.1159]], "relaxed_in": "r²SCAN", "starting_structure": "a calculated one, made by putting other elements into a structure from the Materials Project or the Crystallography Open Database and relaxing it with the learned potential PET-OMat"}, "ground_state": {"method": "r²SCAN", "program": "dft", "energy_above_hull_meV_per_atom": 15, "magnetic_order": "none"}, "notes_on_the_results": {"notes": ["The plasma frequency is 3.86 eV in the ab plane and 1.01 along c, with a root mean square of 3.20. On their own k-mesh, these sums have 0.39 states per eV and atom at the Fermi level.", "The resistivity times λ is 15.1 × 10⁻¹⁶ Ω m² in the ab plane and 185 along c, with a harmonic mean of 21.8."]}, "run_times": {"this_property": ["r²SCAN single point with band energies (13 atoms, 200 k-points, bands at 45 k-points): 43 s on 4 vCPUs (AMD EPYC).", "r²SCAN single point with band energies, 6 runs (13 atoms, 200 k-points): from 18 s (bands at 106 k-points) to 52 s (bands at 320 k-points) on 16 vCPUs (AMD EPYC), summing to 3.9 min.", "BoltzTraP2, band interpolation and Boltzmann transport, 4 runs (13 atoms, 9 bands): from 4 s (45 irreducible k-points) to 5 s (641 irreducible k-points) on 4 vCPUs (AMD EPYC), summing to 18 s.", "Together these used 67 vCPU-minutes."]}}